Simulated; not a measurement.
{"formula": "NdVO4", "space_group": "I4_1/amd", "property": "relaxed structure and formation energy", "method": {"name": "r²SCAN", "program": "our DFT code", "known_error": "On compounds of trivalent lanthanides with 4f in the core in our tests, it missed measured volumes by 1.5% and five formation enthalpies by 0.1 eV per atom on average. Its competing phases and elements may have used any of our builds. Put on one zero, their energies agreed within 0.13 meV per atom in nine of ten, but about one magnetic run in fifty ended in another state."}, "notes": ["The hull is built from a list of measured and predicted phases of these elements, in the same method. Most of those were relaxed by a learned potential and then loosely by DFT, which in a few left the potential's cell as it was.", "The formation energy is relative to double hcp Nd, bcc V and O₂ molecules.", "Nd is calculated as trivalent, with its 4f electrons held in the core, so their moment and levels are left out. Its PAW file is pslibrary's, regenerated with an added f projector that was set by agreement with VASP.", "Holding 4f in the core leaves false steps in formation energy from one lanthanide to the next. In our tests against measurement, and relative to La₂O₃, the sesquioxides in plain r²SCAN are bound too weakly by 0.4 eV for each Pr, 0.25 for Nd and 0.1 for Sm, and too strongly by up to 0.1 for Tb to Er and 0.2 for Tm. Gd's and Lu's, with 4f in the valence, are 0.15 and 0.2 too weak on that scale. The steps are smaller in alloys. The energy above the hull mostly cancels these steps. A frozen 4f shell overstates the lanthanides' contraction. In our r²SCAN tests against measured cells, insulators' volumes were typically 2% too large with Pr or Nd and 1 to 2% too small with Dy to Tm, against 0.5% too large with Y, La or Lu.", "The gap in r²SCAN is usually too narrow, but the 4f levels that are left out, above all Pr's and Tb's, can really lie inside a wide gap, and make the real one narrower still."], "structure": {"origin_choice": 2, "cell": {"a": 7.362, "c": 6.437}, "sites": [["Nd", "4a", 0, 0.75, 0.125], ["V", "4b", 0, 0.25, 0.375], ["O", "16h", 0, 0.0707, 0.2062]], "relaxed_in": "r²SCAN", "before_relaxation": {"source": "a measured one from the Crystallography Open Database", "space_group": "I4_1/amd", "origin_choice": 2, "cell": {"a": 7.33, "c": 6.43}, "sites": [["Nd", "4a", 0, 0.75, 0.125], ["V", "4b", 0, 0.25, 0.375], ["O", "16h", 0, 0.06, 0.225]]}}, "values": {"formation_energy_eV_per_atom": -3.252, "energy_above_hull_meV_per_atom": 0, "band_gap_eV": 3.38, "gap_is_direct": true, "least_direct_gap_eV": 3.38, "density_g_per_cm3": 4.93, "volume_Å3_per_atom": 14.54, "magnetic_order_without_4f_moments": "none", "dimensions_of_bonding": 3, "is_polar": false, "nearest_neighbours_Å": {"V–O": 1.71, "Nd–O": 2.42}, "neighbours": {"Nd": "8 O (4 at 2.42 and 4 at 2.51 Å) [distorted NdO₈ triangular dodecahedron]", "V": "4 O at 1.71 Å [VO₄ tetrahedron, angles 101 to 114°]", "O": "1 V at 1.71 Å and 2 Nd at 2.42 and 2.51 Å"}, "shortest_distances_of_other_pairs_Å": {"Nd–V": 3.22}, "lowest_mixture_of_other_formulas": [{"formula": "Nd5V2O12", "space_group": "C2/m", "share_of_atoms": 0.633, "formation_energy_eV_per_atom": -3.369, "structure_is_from": "Alexandria"}, {"formula": "V2O5", "space_group": "P4/n", "share_of_atoms": 0.35, "formation_energy_eV_per_atom": -2.478, "structure_is_from": "our own calculations"}, {"formula": "O2", "space_group": "C2/m", "share_of_atoms": 0.017, "formation_energy_eV_per_atom": -0.028, "structure_is_from": "the Materials Project"}], "energy_above_that_mixture_meV_per_atom": -251}, "measured": ["Measured at an unlisted temperature: a = 7.330 Å and c = 6.430 Å (Milligan and Vernon, Journal of Physical Chemistry 56, 145, 1952; COD 1527827). The relaxed volume is 1.0% larger. In the measured cell, the relaxed fractional coordinates put every atom within 0.15 Å of its measured place.", "The measured optical gap is 3.72 eV, at room temperature, by reflectance and optical absorption, on a single crystal, taken here to be of the form with space group I4_1/amd (Panchal et al., arXiv:1201.5248, 2012). The calculation holds the 4f electrons of Nd in the core, and so leaves out their levels, which may set a measured gap.", "The measured slope of the gap with pressure is about 9 meV/GPa, of the absorption edge, by optical absorption, on a single crystal (Panchal et al., arXiv:1201.5248, 2012).", "The measured magnetic order of its Nd atoms is antiferromagnetic, in a canted G-type pattern, by neutron diffraction (Palacios et al., Physical Review B, 2018). The calculation holds the 4f electrons of Nd in the core, and so leaves out their moments.", "The measured pressure of the first change of structure is about 6 GPa, to the monazite type, by optical absorption, on a single crystal (Panchal et al., arXiv:1201.5248, 2012).", "The measured linear thermal expansion is 10.3 × 10⁻⁶/K, along c, from 303 to 1,173 K (quoted by Koryttseva et al., arXiv:2312.08738, 2023). Expansion usually quickens as a crystal warms, so a value that takes in higher temperatures tends to lie above the one at 300 K.", "The measured linear thermal expansion is 3.44 × 10⁻⁶/K, in the basal plane, from 303 to 1,173 K (quoted by Koryttseva et al., arXiv:2312.08738, 2023). Expansion usually quickens as a crystal warms, so a value that takes in higher temperatures tends to lie above the one at 300 K.", "The measured highest Raman-active phonon that isn't an LO mode is 871 cm⁻¹, by Raman spectroscopy (quoted by Errandonea and Garg, arXiv:1805.12418, 2018).", "A real order can be non-collinear, or repeat over a longer distance than any of the few arrangements that are calculated.", "Measured: band gap 3.72 eV (optical absorption).", "Measured: band gap 3.72 eV (zircon, single crystal, optical absorption).", "Measured: optical gap 3.72 eV (zircon, single crystal, 298 K, UV-vis absorption).", "Measured: optical gap 3.72 eV (zircon, single crystal, 298 K, direct, from Urbach-edge fit, optical absorption).", "Measured: volume 14.39 Å³/atom (diffraction)."], "notes_on_the_results": {"notes": ["DFT reaches this structure both by itself and after a learned potential has taken the relaxation's first steps. No distortion of lower symmetry was looked for, except any that an order of spins or orbitals brings, so the crystal may be unstable against one.", "Through its 8 O, Nd shares edges with 4 Nd and 2 V, and corners with 4 V. Through its 4 O, V shares edges with 2 Nd, and corners with 4 Nd.", "The V₂O₅ in the mixture lies 12 meV per atom below a measured form, which is in space group Pmmn (COD 2020756).", "An estimate puts this formula's other structure higher. It rests on a stored DFT result in our DFT code's r²SCAN+rVV10, shifted by a fit to the scale of our DFT code's r²SCAN. Only the shift depends on a structure that a learned potential relaxed. The nearest is in space group I4_1/a, and is estimated to lie about 15 meV per atom higher.", "The relaxed crystal is itself among the listed phases, one from the Materials Project, and the Materials Project or the COD lists a sample in its space group.", "No moments survive from a start with parallel spins.", "The band gap is direct, at Γ."]}, "run_times": {"relaxation_and_ground_state": ["The learned potential PET-OMat, first guess at the structure, which DFT may not use (12 atoms): 9 s on 4 vCPUs (AMD EPYC).", "Our DFT code, r²SCAN single point, 3 runs (12 atoms): from 7 s (45 k-points, spin-polarised) to 8 s (6×6×6 k-mesh) on 4 vCPUs (AMD EPYC), summing to 23 s.", "Our DFT code, r²SCAN relaxation, 2 runs (12 atoms, 6 steps): 8 s (45 k-points) and 8 s (32 k-points) on 4 vCPUs (AMD EPYC).", "Our DFT code, r²SCAN single point with band energies, 3 runs (12 atoms, 45 k-points): from 5 s (bands at 9 k-points) to 9 s (bands at 60 k-points) on 4 vCPUs (AMD EPYC), summing to 19 s.", "Together these used 4.5 vCPU-minutes."]}}